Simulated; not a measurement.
{"formula": "Ba4SrF10", "space_group": "I4/m", "property": "surface energy and band edges", "of": {"face": "(1 2 1)", "termination": "F, with 4 F at 0.12 Å beneath it as cut"}, "method": {"name": "r²SCAN on a slab, with HSE06 for the band edges that are marked so", "program": "dft", "known_error": "In our tests on ten faces, ionisation energies were on average 0.4 eV off in HSE06 and 0.8 in r²SCAN, and up to 1.1 and 1.7 too low (MgO), and seven faces' affinities 0.3 and 0.4 eV off on average, and up to 0.9 and 1.2; the surface energy is untested."}, "notes": ["The band edges are the crystal's own, and leave out the face's states in the gap.", "The cut breaks 9.9 Ba–F (2.66 to 2.68 Å) and 2.5 Sr–F (2.55 Å) bonds per nm², for the two new faces together.", "The slab is bare and stoichiometric. A learned potential (PET-OMat) chose its cut and starting positions, from which r²SCAN relaxed it, with its middle held. A reconstruction may have been missed.", "The remaining notes are on the crystal's structure and ground state.", "The gap of a halide in r²SCAN is typically 25 to 35% too narrow, by our tests."], "caution": "Some of these results are doubtful; see the notes after them.", "structure": {"cell": {"a": 9.664, "c": 6.119}, "sites": [["Ba", "8h", 0.2024, 0.3991, 0], ["Sr", "2a", 0, 0, 0], ["F", "4d", 0, 0.5, 0.25], ["F", "16i", 0.0967, 0.1931, 0.2406]], "relaxed_in": "r²SCAN", "starting_structure": "a calculated one from the Alexandria database", "slab": {"atoms": 75, "thickness_A": 17.7, "surface_cell": {"a": 7.49, "b": 11.44, "gamma": 109.1}}}, "values": {"surface_energy_J_per_m2": 0.35, "ionisation_energy_eV": 7.91, "electron_affinity_eV": 0.52, "ionisation_energy_hse06_eV": 8.93, "electron_affinity_hse06_eV": 0.18, "filled_surface_states_above_valence_top_eV": 0.27, "tensile_surface_stress_averaged_over_directions_N_per_m": 0.8, "outer_atoms_move_out_from_slab_middle_A": {"F": -0.14}}, "ground_state": {"method": "r²SCAN", "program": "dft", "energy_above_hull_meV_per_atom": 8, "magnetic_order": "none"}, "notes_on_the_results": {"notes": ["The gap is wider than any in our tests, so the band edges may be off by more than in those."]}, "run_times": {"this_property": ["The learned potential PET-OMat, first guess at the structure, which DFT may not use (15 atoms): 8 s on 4 vCPUs (AMD EPYC).", "The learned potential PET-OMat, screening and relaxations of candidate slabs, 4 runs: from 67 s (at most 128 atoms, 1 face) to 5.7 min (at most 128 atoms, 14 faces) on 16 vCPUs, summing to 12 min.", "r²SCAN relaxation in a fixed cell, 6 runs (cell with vacuum): from 29 s (45 atoms, 6 k-points, 6 steps) to 74 s (120 atoms, 3 k-points, 5 steps) on 16 vCPUs (AMD EPYC), summing to 4.5 min.", "r²SCAN single point, 9 runs (cell with vacuum): from 14 s (45 atoms, 4 k-points) to 57 s (120 atoms, 4 k-points) on 16 vCPUs (AMD EPYC), summing to 4.6 min.", "r²SCAN single point, 3 runs (15 atoms): from 14 s (48 k-points) to 24 s (72 k-points) on 4 vCPUs (AMD EPYC), summing to 54 s.", "r²SCAN single point with band energies, 3 runs (cell with vacuum): from 86 s (75 atoms, 6 k-points, bands at 17 k-points) to 3.4 min (120 atoms, 6 k-points, bands at 17 k-points) on 16 vCPUs (AMD EPYC), summing to 6.9 min.", "r²SCAN single point with band energies, 2 runs (15 atoms, bands at 1 k-point): 8 s (3×3×3 k-mesh) and 9 s (45 k-points) on 4 vCPUs (AMD EPYC).", "HSE06 single point with band energies (15 atoms, 3×3×3 k-mesh, bands at 4 k-points): 15 s on 16 vCPUs (AMD EPYC).", "HSE06 single point, 3 runs (cell with vacuum): from 73 s (45 atoms, 4 k-points) to 87 s (75 atoms, 2 k-points) on 16 vCPUs (AMD EPYC), summing to 4.0 min.", "Together these used 8.6 vCPU-hours.", "These runs were for 3 cuts of its faces together."]}}